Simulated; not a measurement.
{"formula": "(NH4)2V(NH3)Cl5", "space_group": "Pnma", "property": "band gap", "method": {"name": "HSE06, without phonons or spin–orbit coupling", "program": "dft", "known_error": "In our tests on 44 magnetic insulators of 3d metals, HSE06 missed the measured gap, mostly an edge of absorption, by 0.7 eV on average, and was usually too wide."}, "notes": ["Excitations within a partly filled d shell can absorb light far below this gap.", "Coordinates of k are in the reciprocal axes of the conventional cell.", "The remaining notes are on the crystal's structure and ground state.", "r²SCAN+U+rVV10 can choose the wrong magnetic order, or give one to a crystal that really has none."], "structure": {"cell": {"a": 13.33, "b": 10.597, "c": 6.709}, "sites": [["V", "4c", 0.1098, 0.25, 0.1875], ["N", "4c", 0.4893, 0.25, 0.5169], ["N", "8d", 0.1376, 0.5029, 0.6645], ["H", "4c", 0.4213, 0.25, 0.4468], ["H", "8d", 0.0118, 0.6726, 0.1069], ["H", "8d", 0.0647, 0.5121, 0.7123], ["H", "8d", 0.1376, 0.5001, 0.5107], ["H", "8d", 0.1684, 0.0788, 0.7213], ["H", "8d", 0.1784, 0.5791, 0.7131], ["Cl", "4c", -0.001, 0.25, 0.459], ["Cl", "4c", 0.2148, 0.25, 0.9023], ["Cl", "4c", 0.254, 0.25, 0.3934], ["Cl", "8d", 0.1062, 0.0199, 0.1837]], "relaxed_in": "r²SCAN+U+rVV10 (U = 1 eV on V)", "starting_structure": "a calculated one from the Materials Project"}, "values": {"band_gap_eV": 2.99, "gap_type": "direct", "valence_top_at": "zone-boundary point k = (0, 0.5, 0)", "conduction_bottom_at": "zone-boundary point k = (0, 0.5, 0)", "least_direct_gap_eV": 2.99, "sizes_of_the_largest_moments_within_atomic_spheres_μB": {"V": 1.62}}, "ground_state": {"method": "r²SCAN+U+rVV10", "program": "dft", "energy_above_hull_meV_per_atom": 0, "band_gap_eV": 1.59, "magnetic_order": "antiferromagnetic"}, "run_times": {"this_property": ["HSE06 single point with band energies (80 atoms, 8 k-points, bands at 4 k-points, spin-polarised): 2.9 min on 32 vCPUs (Intel Xeon)."]}}